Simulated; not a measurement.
{"formula": "VMnP", "space_group": "P-62m", "property": "magnetic moments under pressure", "method": {"name": "r²SCAN, from cells of slightly less and more volume with the shape and atoms relaxed, at 0 K", "program": "dft", "known_error": "In our tests of r²SCAN on three strongly magnetic metals, the net moment's fall with pressure was within 12% of the measured one in two of them, but three times too small in YFe₂, and in 29 crystals whose d ln m/d ln V was 1 or more, another meta-GGA found no magnetic order in half, and typically differed by a factor of two in the rest."}, "notes": ["r²SCAN can give V, Cr or Mn moments that are too large, or that the real metal lacks, and may then make it far too soft. In one test, on ten metals in which a third or more of the atoms were of those elements and had at least 1 μB, three bulk moduli were 24 to 43% below the measured ones, and the rest within 18%.", "The remaining notes are on the crystal's structure and ground state.", "r²SCAN can give a metal moments that are too large, or that the real one lacks, and can choose the wrong order."], "caution": "The crystal's structure or ground state is in some doubt; see the notes after the results.", "structure": {"cell": {"a": 6.128, "c": 3.336}, "sites": [["V", "3f", 0.4081, 0, 0], ["Mn", "3g", 0.7447, 0, 0.5], ["P", "1a", 0, 0, 0], ["P", "2d", "1/3", "2/3", 0.5]], "relaxed_in": "r²SCAN", "starting_structure": "a calculated one from the Open Quantum Materials Database"}, "values": {"log_moment_slope_with_log_volume": 2.58, "hydrostatic_bulk_modulus_GPa": 162}, "ground_state": {"method": "r²SCAN", "program": "dft", "energy_above_hull_meV_per_atom": 10, "magnetic_order": "ferrimagnetic"}, "notes_on_the_results": {"notes": ["With 2% less and more volume (steps of 0.02 in ln V), and the shape and atoms relaxed, in the same magnetic order, the pressure changes by +3.43 and −3.06 GPa, which is a bulk modulus of 162 GPa. Each 1% of volume changes a by 0.34% and c by 0.31%.", "The integral of the spin density's size, which is 1.02 μB per atom, changes by −5.18% when squeezed and by +5.13% when stretched, so d ln m/d ln V is 2.58. The net moment changes by −0.009 and −0.005 μB per formula unit.", "The remaining notes are on the crystal's structure and ground state.", "The crystal lies 10 meV per atom above another structure of this formula, one built by analogy with a form of VFeP, in space group Pnma.", "A non-collinear magnetic order, of which none was calculated, is likely to be lower.", "In its magnetic order, a distortion shifts atoms by up to 0.04 Å, which is averaged out in the structure that is given."]}, "run_times": {"this_property": ["r²SCAN relaxation in a fixed cell, 6 runs (9 atoms, 792 k-points, spin-polarised): from 22 s (2 steps) to 1.8 min (4 steps) on 16 vCPUs, summing to 7.4 min."]}}